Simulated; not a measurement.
{"formula": "Ca3SnBi4", "space_group": "Pmn2_1", "property": "orbital make-up of the electronic states", "method": {"name": "r²SCAN+rVV10, with Löwdin's projections of the states", "program": "our DFT code", "known_error": "In our tests on 61 crystals, our DFT code and VASP agreed within 0.05 eV on a centre and 1 point on a share nine times in ten, but another choice of orbitals often changes a share by 10 to 60% of itself, and typically moves a centre by 0.1 eV, or by 0.3 for an early metal's d and 0.7 for a metal's p."}, "notes": ["Our DFT code projects the states on free atoms' orbitals, made orthogonal by Löwdin's method, and our own script averages over energy, so counts and shares are approximate.", "A shell's centre is the mean energy of the middle 80% of its filled states, over all its element's atoms, and its marks are the means around their 10% and 90% points. Its count includes its share of the bonds, so a formally empty shell has one too.", "Energies are from the Fermi level, and states are counted down to −17 eV. A shell may have gaps between its marks, so its centre is a mean and needn't be a level. Weight in a distant band can pull a mark far out, and the centre too.", "Densities of states are of both spins, and are converged to about 5%, except beside narrow peaks and in dips. Those at the Fermi level are averaged over about 0.1 eV, so beside a steep edge they take in its tail.", "The rest of the states lies in shells that aren't named, such as most elements' outer s, or in no orbital, as between the atoms. Most metals' empty p shells aren't projected on, so their neighbours' counts and shares take in part of that weight.", "The empty d shell of Ca is projected on for the shares, and not for the counts.", "The d shell of Ca is wide enough to take in part of the neighbours' states, so its weight at the Fermi level can be too high.", "These states are calculated without spin–orbit coupling, which would split Bi 6p and Sn 5p."], "values": {"filled_shells": {"Sn 5s": {"electrons_per_atom": 1.7, "centre_eV": -6.74, "lower_mark_eV": -9.7, "upper_mark_eV": -2.5}, "Sn 5p": {"electrons_per_atom": 2.8, "centre_eV": null, "lower_mark_eV": null, "upper_mark_eV": -0.6}, "Bi 6s": {"electrons_per_atom": 1.9, "centre_eV": -10.7, "lower_mark_eV": -11.6, "upper_mark_eV": -7.1}, "Bi 6p": {"electrons_per_atom": 3.9, "centre_eV": -2.15, "lower_mark_eV": -4.3, "upper_mark_eV": -0.5}}, "states_at_the_fermi_level_per_eV_per_atom": 0.35, "mean_states_per_eV_per_atom_in_ranges_from_the_fermi_level": {"−1.5 to 0 eV": 0.64, "−0.3 to 0 eV": 0.5, "0 to 0.3 eV": 0.26, "0 to 1.5 eV": 0.33}, "shares_at_the_fermi_level_percent": {"Bi 6p": 64, "Ca 3d": 17, "Sn 5p": 8, "Sn 5s": 3, "Bi 6s": 3, "the rest": 5}, "states_at_the_fermi_level_per_eV_per_atom_of_its_element": {"Ca 3d": 0.16, "Sn 5s": 0.08, "Sn 5p": 0.23, "Bi 6s": 0.019, "Bi 6p": 0.45}}, "structure": {"cell": {"a": 10.98, "b": 6.673, "c": 6.609}, "sites": [["Ca", "2a", 0, 0.0253, 0], ["Ca", "4b", 0.2411, 0.6374, 0.2467], ["Sn", "2a", 0, 0.9671, 0.4829], ["Bi", "2a", 0, 0.4188, 0.4765], ["Bi", "2a", 0, 0.5147, 0.9863], ["Bi", "4b", 0.231, 0.8738, 0.7207]], "relaxed_in": "r²SCAN+rVV10", "starting_structure": "a calculated one from the Alexandria database"}, "ground_state": {"method": "r²SCAN+rVV10", "program": "our DFT code", "energy_above_hull_meV_per_atom": 56, "magnetic_order": "none"}, "notes_on_the_results": {"notes": ["Part of Sn 5p lies far down, among the s bands, which pull its lower mark down to −7.8 eV, and can pull its centre too, which comes out at −2.45 eV, so neither is given as a value.", "Within 1.5 eV of the Fermi level the density of states, per eV and atom and averaged over about 0.1 eV, is highest (0.86) at −1.00 eV. Within 1.5 eV of the Fermi level it is lowest (0.16) at +1.00 eV."]}, "run_times": {"this_property": ["Our DFT code, r²SCAN+rVV10 single point with density of states, 2 runs (16 atoms, 144 k-points, 600-point k-mesh for the density of states): 4.3 to 6.5 min each on 16 vCPUs (Intel Xeon).", "Of these, the runs added for the analysis of the shells (methods run: r²SCAN+rVV10) used 69 vCPU-minutes.", "Of these, the runs added for the analysis of the Fermi level (methods run: r²SCAN+rVV10) used 1.7 vCPU-hours.", "A calculation may also rest on runs that weren't added for it."]}}